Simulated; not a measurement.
{"formula": "Ga2S3", "space_group": "Cc", "property": "vacancy", "of": {"defect": "Ga vacancy", "charge": 0}, "method": {"name": "r²SCAN supercell, relaxed in a fixed cell", "program": "dft", "known_error": "In 25 pure metals the vacancy's energy was 0.3 eV from the measured one on average and up to 1.1 eV off, and five vacancies other than O's in compounds with a gap were 0.2 to 1.1 eV too low; no alloy or metallic compound was checked, and of magnetic compounds only two oxides, whose O vacancies were 0.3 and 0.9 eV too high."}, "notes": ["Only the neutral defect was calculated, though in a crystal with a gap a charged one may cost less.", "An element's sites are numbered in the order in which the structure lists them.", "The remaining notes are on the crystal's structure and ground state.", "The gap in r²SCAN is typically 20 to 30% too narrow, by our tests."], "structure": {"cell": {"a": 11.254, "b": 6.459, "c": 7.059, "beta": 121.07}, "sites": [["Ga", "4a", 0, 0.0663, 0], ["Ga", "4a", 0.159, 0.4024, 0.4902], ["S", "4a", 0.0304, 0.4128, 0.1076], ["S", "4a", 0.202, 0.0894, 0.6343], ["S", "4a", 0.3631, 0.4129, 0.117]], "relaxed_in": "r²SCAN", "starting_structure": "a measured one from the Crystallography Open Database"}, "values": {"formation_energy_with_its_atom_put_in_its_element_eV": null, "element_as": null, "change_of_net_moment_muB": null}, "ground_state": {"method": "r²SCAN", "program": "dft", "energy_above_hull_meV_per_atom": 0, "magnetic_order": "none"}, "notes_on_the_results": {"notes": ["Its energy isn't settled. Of the 38 atoms over 5.2 Å away, it moves 1 by more than the 0.5 Å that is allowed. The largest such move is S's 0.64 Å, so the supercell may be too small for it, or the crystal unstable. In a supercell of 60 atoms that repeats every 11.3 Å, the calculation gave 3.93 eV for the vacancy on Ga2, against α-Ga (space group Cmce). That is after 0.02 eV was taken off, by an estimate, for electrons or holes that crowd the bands. The cell's net moment changed by 0.99 μB. A lone vacancy's energy in this crystal may be very different, so nothing here counts as a value. A learned potential (PET-OMat) gave DFT its first guess. Eight further starting structures for DFT had a new bond between two of the vacancy's anions. Those gave no clearly lower form."]}, "run_times": {"this_property": ["The learned potential PET-OMat, relaxations of a supercell with a vacancy (59 atoms, 2 defect positions): 34 s on 16 vCPUs (Intel Xeon).", "r²SCAN relaxation in a fixed cell, 29 runs (5 k-points): from 31 s (59 atoms, 6 steps) to 2.1 min (59 atoms, spin-polarised, 11 steps) on 16 vCPUs (AMD EPYC), summing to 34 min.", "r²SCAN single point, 31 runs (59 atoms, spin-polarised): from 23 s (5 k-points) to 89 s (18 k-points) on 16 vCPUs, summing to 21 min.", "r²SCAN single point, 2 runs (10 atoms): 10 s (30 k-points) and 16 s (108 k-points) on 4 vCPUs (AMD EPYC).", "Together these used 15 vCPU-hours.", "Its runs, timed or not, include those on the perfect crystal, but not any shared ones behind its element's energy."]}}